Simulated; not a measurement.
{"formula": "Ba2ScTaO6", "space_group": "Fm-3m", "property": "self-trapping of a carrier as a small polaron", "of": {"carrier": "electron"}, "method": {"name": "r²SCAN supercell at one k-point, searched from several distortions in PBEsol, with the carrier's self-interaction avoided by taking its energy from an orbital of the distorted, neutral cell and its forces from a run with a twentieth of it, and corrected for the cell's size", "program": "VASP 6.6.1, with our DFT code for the permittivities, and pydefect 0.10.1 for the correction", "known_error": "In 34 cases in oxides and halides, of which only three were free holes, it agreed with measurement on whether a carrier traps itself."}, "notes": ["A starting distortion around a single atom was calculated for Ta and Sc, and for no other element.", "The values leave out spin–orbit coupling.", "The remaining notes are on the crystal's structure and ground state.", "In a wide-gap oxide of Ti, V, Nb, Ta, Mo or W, the gap in r²SCAN is typically 0 to 15% below the measured edge of absorption, by our tests."], "structure": {"cell": {"a": 8.237}, "sites": [["Ba", "8c", 0.25, 0.25, 0.25], ["Sc", "4a", 0, 0, 0], ["Ta", "4b", 0.5, 0.5, 0.5], ["O", "24e", 0.2574, 0, 0]], "relaxed_in": "r²SCAN", "starting_structure": "a calculated one from the Materials Project"}, "values": {"trapping_energy_eV": 0.0}, "ground_state": {"method": "r²SCAN", "program": "our DFT code", "energy_above_hull_meV_per_atom": 0, "magnetic_order": "none"}, "notes_on_the_results": {"notes": ["The supercell has 60 atoms, and its images lie 10.1 Å apart. In that cell, at one mean-value k-point, away from Γ, VASP relaxed two starting distortions with PBEsol, in which none bound the electron, and then the likeliest of them with r²SCAN. In r²SCAN, at that k-point, the undistorted cell's lowest empty orbital is 50% on Ta, 38% on Sc, 6% on O and 6% on Ba, counting only what lies within spheres about the atoms, which would miss much of it if it is s-like.", "No self-trapped electron was found. Held on a single Ta (one with 6 O neighbours), it costs 0.16 eV more than a free electron at the conduction-band bottom, and is on the verge of spreading out. So the trapping energy is given as 0. A large polaron, wider than the cell, isn't ruled out."]}, "run_times": {"this_property": ["Our DFT code, r²SCAN DFPT Γ-point phonons, permittivity and Born charges with their ground state (10 atoms, 4×4×4 k-mesh, further k-points of its own for the field's response): 33 s on 4 vCPUs (AMD EPYC).", "pydefect, finite-size charge corrections, 3 runs: 3 to 5 s each on 4 vCPUs (Intel Xeon), summing to 12 s."]}}